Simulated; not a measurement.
{"formula": "Ga4SnS7", "space_group": "Pc", "property": "piezoelectric response", "method": {"name": "r²SCAN, from the Berry phases and stresses of strained cells, the Born charges and the vibrations at Γ, at 0 K", "program": "dft", "known_error": "In our tests of r²SCAN on three crystals like wurtzite, d₃₃ was 2 to 20% from the measured one, and a soft crystal's coefficients, or those whose electrons' and atoms' parts largely cancel, can be much further off."}, "notes": ["The coefficients are the independent ones of one domain, in Voigt's notation, with x along a and y in the plane of a and b. e is for a held strain, and d for a free crystal. Both change sign in the inverted crystal.", "The values leave out spin–orbit coupling.", "The remaining notes are on the crystal's structure and ground state.", "The gap in r²SCAN is typically 20 to 30% too narrow, by our tests."], "values": {"largest_longitudinal_e_C_per_m2": 0.25, "largest_longitudinal_d_pC_per_N": 5.1, "largest_shear_d_pC_per_N": 7.1, "size_of_hydrostatic_d_pC_per_N": 2.7, "largest_longitudinal_g_mV_m_per_N": 26.7, "largest_thickness_coupling_k2_percent": 0.5, "largest_shear_thickness_coupling_k2_percent": 0.5, "largest_clamped_film_e31f_C_per_m2": 0.19, "largest_harvesting_figure_GPa": 0.22, "e_C_per_m2": {"e11": 0.04, "e12": 0.03, "e13": -0.01, "e15": 0.04, "e24": -0.01, "e26": 0.05, "e31": -0.12, "e32": 0.11, "e33": -0.25, "e35": -0.05}, "d_pC_per_N": {"d11": 0.4, "d12": 0.5, "d13": -0.2, "d15": 2.8, "d24": -0.4, "d26": 3.0, "d31": -1.4, "d32": 3.0, "d33": -4.2, "d35": -5.5}, "elastic_constants_GPa": {"C11": 86.2, "C12": 18.1, "C13": 11.5, "C22": 64.5, "C23": 15.2, "C33": 71.9, "C44": 19.7, "C55": 12.9, "C66": 16.4, "C15": -0.1, "C25": -1.0, "C35": -5.3, "C46": 0.2}}, "structure": {"cell": {"a": 7.31, "b": 6.42, "c": 12.515, "beta": 106.36}, "sites": [["Ga", "2a", 0, 0.0605, 0], ["Ga", "2a", 0.2491, 0.4251, 0.508], ["Ga", "2a", 0.3703, 0.2469, 0.2424], ["Ga", "2a", 0.5044, 0.0726, 0.0022], ["Sn", "2a", 0.8489, 0.3677, 0.1984], ["S", "2a", 0.0916, 0.0642, 0.1915], ["S", "2a", 0.2163, 0.2435, 0.9294], ["S", "2a", 0.3629, 0.4198, 0.6924], ["S", "2a", 0.4771, 0.2628, 0.4367], ["S", "2a", 0.6029, 0.0608, 0.1935], ["S", "2a", 0.7325, 0.2586, 0.9565], ["S", "2a", 0.9626, 0.2702, 0.4358]], "relaxed_in": "r²SCAN", "starting_structure": "a measured one from the Crystallography Open Database"}, "ground_state": {"method": "r²SCAN", "program": "dft", "energy_above_hull_meV_per_atom": 0, "magnetic_order": "none"}, "notes_on_the_results": {"notes": ["The longitudinal e is largest in size along (x, y, z) = (0.16, 0.00, 0.99), at −0.25 C/m². Of that, −0.46 comes from the electrons with the atoms held, and +0.21 from the atoms' shifts, to which the vibration at 48 cm⁻¹ (35% Sn, 33% S and 31% Ga, by kinetic energy) gives +0.31.", "A plate's most nearly longitudinal thickness vibration has a coupling k² of up to 0.5%, with the plate's normal along (x, y, z) = (0.32, 0.00, 0.95). Along it, the static permittivity with the cell held is 21.3, and the stiffness against stretching is 60 GPa. A shear thickness vibration's k² is up to 0.5%, with the normal along (x, y, z) = (0.15, 0.71, 0.69). Its motion is along (x, y, z) = (0.22, 0.69, −0.69), with an e of 0.13 C/m² in size and a stiffness at zero field of 26.3 GPa. The static permittivity along that normal is 14.5.", "In a film that its substrate holds in the plane, the transverse coefficient e₃₁,f, which is the charge on its faces for a stretch in the plane, is up to 0.19 C/m² in size, with the film's normal along (x, y, z) = (−0.41, 0.00, 0.91). With that normal, e₃₁,f is −0.19 C/m² for a stretch along (x, y, z) = (0.91, 0.00, 0.41), against +0.12 for one across that. Of the −0.19, −0.18 comes from the electrons with the atoms held, and −0.01 from the atoms' shifts. The harvesting figure e₃₁,f²/ε is up to 0.22 GPa, with the normal along (x, y, z) = (−0.48, 0.00, 0.87), where the film's relative permittivity is 17.5.", "In size, the largest longitudinal d is 5.1 pC/N, along (x, y, z) = (0.28, 0.00, 0.96). The largest voltage coefficient g of a plate with electrodes on its faces, which is d over the free crystal's permittivity, both along its normal, is 26.7 mV m/N, along (x, y, z) = (0.30, 0.00, 0.96). The largest shear coefficient of any cut is 7.1 pC/N in size, with the field along (x, y, z) = (−0.58, 0.00, 0.81), and the shear in the plane normal to the field. The hydrostatic coefficient, which is the polarisation that an equal pressure on all sides gives, is 2.7 pC/N in size."]}, "run_times": {"this_property": ["r²SCAN DFPT Γ-point phonons, permittivity and Born charges with their ground state (24 atoms, 36 k-points, further k-points of its own for the field's response): 2.8 min on 16 vCPUs (AMD EPYC).", "r²SCAN single point with Berry-phase polarisation, 5 runs (24 atoms, 32 k-points): 31 to 32 s each on 4 vCPUs (AMD EPYC), summing to 2.6 min.", "r²SCAN single point with Berry-phase polarisation, 4 runs (24 atoms, 32 k-points): 13 to 17 s each on 16 vCPUs (AMD EPYC), summing to 60 s.", "Together these used 72 vCPU-minutes."]}}